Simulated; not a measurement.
{"formula": "Ba4PtO", "space_group": "Cmcm", "property": "electric field gradients and quadrupole couplings", "method": {"name": "r²SCAN", "program": "dft", "known_error": "In our tests on 74 crystals, 83 quadrupole couplings of various elements lay typically 10% from the measured ones, and within 25% four times in five, though small ones can be far off."}, "notes": ["The gradients are for atoms at rest. Vzz is the tensor's principal value of largest size. A coupling is the size of eQVzz/h, for the isotope's tabulated quadrupole moment Q (Stone, IAEA, INDC(NDS)-0833, 2021). A site's number counts its element's sites in the structure's order.", "Spin–orbit coupling is left out, which can move the gradients at and beside Pt. In our tests it moved some heavy elements' by next to nothing, and Bi's in Bi₂Se₃ by over half."], "caution": "Some of these results are doubtful; see the notes after them.", "structure": {"cell": {"a": 10.582, "b": 10.771, "c": 9.478}, "sites": [["Ba", "8f", 0, 0.1968, 0.0351], ["Ba", "8g", 0.1982, 0.4677, 0.25], ["Pt", "4c", 0, 0.976, 0.25], ["O", "4c", 0, 0.3446, 0.25]], "relaxed_in": "r²SCAN", "starting_structure": "a calculated one from the Alexandria database"}, "values": {"sites": {"Ba1": {"Vzz_1e21_V_per_m2": -18.6, "asymmetry": 0.24, "isotope": "137Ba", "quadrupole_coupling_size_MHz": 106, "highest_NQR_line_MHz": 53.5}, "Ba2": {"Vzz_1e21_V_per_m2": -22.4, "asymmetry": 0.0, "isotope": "137Ba", "quadrupole_coupling_size_MHz": 128, "highest_NQR_line_MHz": 63.8}, "Pt": {"Vzz_1e21_V_per_m2": null}, "O": {"Vzz_1e21_V_per_m2": 0.81, "asymmetry": 0.0, "Vzz_axis": "along c", "isotope": "17O", "quadrupole_coupling_size_MHz": 0.503, "highest_NQR_line_MHz": 0.151}}}, "ground_state": {"method": "r²SCAN", "program": "dft", "energy_above_hull_meV_per_atom": 84, "magnetic_order": "none"}, "notes_on_the_results": {"notes": ["In 10²¹ V/m², Vzz comes out as −3.79 (asymmetry 0.07) at Pt. That isn't given as a value, since it's what is left of large parts that cancel, on which our codes have disagreed.", "By Löwdin's projections, O's p orbital along the axis of Vzz holds 1.65 electrons, and the two across it 1.66 each on average. These counts move charge from anions to cations, so they compare only between sites with like neighbours, and to about 0.03 electron. In our tests an imbalance of under 0.2 electron followed the gradient poorly.", "At Ba1 and Ba2, a coarser mesh of k-points may change the gradient by up to a quarter, or by 0.04 × 10²¹ V/m² where it is small."]}, "run_times": {"this_property": ["r²SCAN single point with electric field gradients, 2 runs (12 atoms): 13 s (192 k-points) and 22 s (360 k-points) on 16 vCPUs (AMD EPYC).", "r²SCAN single point (12 atoms, 192 k-points): 21 s on 16 vCPUs (AMD EPYC).", "Together these used 15 vCPU-minutes."]}}